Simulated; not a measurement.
{"formula": "NbWMo", "space_group": "I4mm", "property": "electric field gradients and quadrupole couplings", "method": {"name": "r²SCAN", "program": "dft", "known_error": "In our tests on 74 crystals, 83 quadrupole couplings of various elements lay typically 10% from the measured ones, and within 25% four times in five, though small ones can be far off."}, "notes": ["The gradients are for atoms at rest. Vzz is the tensor's principal value of largest size. A coupling is the size of eQVzz/h, for the isotope's tabulated quadrupole moment Q (Stone, IAEA, INDC(NDS)-0833, 2021).", "Spin–orbit coupling is left out, which can move the gradients at and beside W. In our tests it moved some heavy elements' by next to nothing, and Bi's in Bi₂Se₃ by over half.", "We haven't compared a gradient at W with measurement, so the known error doesn't cover it."], "caution": "Some of these results are doubtful; see the notes after them.", "structure": {"cell": {"a": 3.196, "c": 9.654}, "sites": [["Nb", "2a", 0, 0, 0], ["W", "2a", 0, 0, 0.328], ["Mo", "2a", 0, 0, 0.6692]], "relaxed_in": "r²SCAN", "starting_structure": "a calculated one from the Alexandria database"}, "values": {"sites": {"Nb": {"Vzz_1e21_V_per_m2": 0.67, "asymmetry": 0.0, "Vzz_axis": "along c", "isotope": "93Nb", "quadrupole_coupling_size_MHz": 5.16, "highest_NQR_line_MHz": 0.861}, "W": {"Vzz_1e21_V_per_m2": -1.07, "asymmetry": 0.0}, "Mo": {"Vzz_1e21_V_per_m2": 0.29, "asymmetry": 0.0, "isotope": "95Mo", "quadrupole_coupling_size_MHz": 0.156, "highest_NQR_line_MHz": 0.047}}}, "ground_state": {"method": "r²SCAN", "program": "dft", "energy_above_hull_meV_per_atom": 14, "magnetic_order": "none"}, "notes_on_the_results": {"notes": ["By Löwdin's projections, Nb's d orbitals hold 4.30 electrons, and dxy + dx²−y² − (dxz + dyz)/2 − dz² is +0.03, with z along the axis of Vzz. These counts move charge from anions to cations, so they compare only between sites with like neighbours, and to about 0.03 electron. A positive imbalance makes Vzz more positive, but uneven p orbitals, which aren't counted, often outweigh it.", "At W and Mo, a coarser mesh of k-points may change the gradient by up to a quarter, or by 0.04 × 10²¹ V/m² where it is small."]}, "run_times": {"this_property": ["r²SCAN single point with electric field gradients (3 atoms, 21,600 k-points): 15 s on 16 vCPUs (AMD EPYC).", "r²SCAN single point with electric field gradients (3 atoms, 7,776 k-points): 18 s on 4 vCPUs (AMD EPYC).", "r²SCAN single point (3 atoms, 4,608 k-points): 18 s on 4 vCPUs (AMD EPYC).", "Together these used 6.4 vCPU-minutes."]}}